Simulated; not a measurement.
{"material": "amorphous SiO₂/largely crystalline HfO₂ with an oxide layer of Mo, at 3.6×10¹⁴ cations/cm²", "family": "thinner and thicker dipole layers between amorphous silica and largely crystalline hafnia", "design": {"dopant": "Mo", "codopant": null, "share": 50, "cations": 4}, "added_cations_1e14_per_cm2": {"Mo": 3.63}, "method": "Learned potentials made this structure. NEP89 quenched the two films, and PET-MAD relaxed them, and then, with every mass set to 25 u, melted the middle of the stack at 5000 K, held it at 3200 K for 4.5 ps, cooled it to 1400 K in 9 ps and then to 100 K, and relaxed it. r²SCAN at 500 eV (PAW, Γ point, dipole correction) then relaxed it for up to 12 steps, towards 0.12 eV/Å. Atoms tagged 0 stayed where the potentials put them, and those tagged 2 moved as one body. The undoped stacks' and crystalline oxides' values were calculated beforehand in the DFT code, with the same PAW files. A threshold shift is the vacuum step of a blank, which is the same stack with a layer of HfO₂, less this stack's. The blank's layer has as many cations as this one. What HSE06 adds to the blank is taken from a blank with eight. No cell was tested for whether bonds still join the silica to the hafnia.", "check_against_measurements": "At this dose the method failed its check. With La, Al and Y, mean shifts from the blank were 0.165 V off, where predicting no shift gives 0.166, though the three came out in the measured order. From the stack with no layer, which wasn't the check's zero, they were 0.05 V off. The measured values were interpolated or scaled from other doses, and the other elements and quantities are unchecked at this one. No measured shift was compared for Mo.", "limits": "There is no silicon channel, gate metal or fixed charge, and the layer was put at the interface by hand. The potentials have no explicit long-range electrostatics. PET-MAD's energies favour large dipoles more than r²SCAN's do, so it probably exaggerates differences between layers. The slab's free faces can set its gap. The melt's height is fixed by an assumed volume for each oxide, which the added thickness mostly repeats.", "note": "This is one small glass. Its step scatters from glass to glass by 0.6 to 1.2 V, depending on the layer, so only the mean of many is a prediction. A state's shares are as the DFT code divides it among the atoms, and another division would give other shares.", "zero_of_the_shifts": "The blank only adds HfO₂ to HfO₂, which should shift nothing, yet its vacuum step lies 0.21 ± 0.05 V from that of the stack with no layer, for an unknown cause. So the zero of these shifts is unsure by about that much, and those from the blank were mostly more negative than the measured ones. This layer's mean shift is negative from the blank and positive from the stack with no layer, so the calculation doesn't show which way it moves a threshold.", "r2SCAN": {"vacuum_step_hafnia_less_silica_eV": -0.816, "slab_gap_eV": 1.984, "highest_filled_state_shares": {"Si": 0.0, "O": 0.95, "Hf": 0.04, "Mo": 0.01}, "lowest_empty_state_shares": {"Si": 0.0, "O": 0.36, "Hf": 0.05, "Mo": 0.59}, "threshold_shift_V": -1.157, "largest_force_left_eV_per_angstrom": 0.084, "dopants": {"Mo": {"effective_coordination_number": 3.99, "oxygen_bond_angstrom": 1.79, "share_of_its_oxygens_on_Si": 0.24, "share_of_its_oxygens_on_Hf": 0.59}}, "Si_O_Si_bridges": 45, "oxygens_on_one_Si": 6, "O_O_bonds": 0}, "structure_from_the_learned_potentials": {"cell_angstrom": [10.5, 10.5, 29.0], "elements": "Si O O O O O Si Si Si O O Si O O O O Si O Si O O Si Si O O O Si O O Si O O Si Si O Si O Si O O Si Si Si O O O O O Si O O O O O O O O O Si O O O Si O Si O Si O O O Si O Hf Hf Hf O O O O O O O O O O O O Hf Hf Hf O O Hf Hf Hf O Hf Hf O Hf Hf O O O O O Hf O O O Hf Hf O Hf O O O Hf O Hf O O O O O O O O Hf O O O O O O Hf Hf Hf O Hf O O O O Mo O Mo O Mo O O O O O Mo O O O O O", "tags": "1110001011101001010110000001010001111000110010010101001010110110100101012222112221122111111211222121212111221111211122122111122222122121222111221111111111111111", "positions_angstrom": [[9.93, 5.826, 11.299], [9.144, 5.231, 10.01], [4.369, 0.212, 9.993], [1.648, 9.165, 5.778], [3.771, 7.743, 5.401], [7.476, 1.032, 6.042], [4.656, 2.996, 13.755], [8.667, 5.42, 8.455], [5.973, 8.178, 12.769], [3.124, 2.502, 14.05], [5.329, 2.091, 12.605], [5.131, 8.196, 6.188], [1.247, 1.153, 12.634], [7.151, 5.95, 8.335], [3.136, 3.356, 7.344], [9.327, 7.26, 11.655], [9.757, 3.975, 6.432], [7.866, 2.673, 12.549], [4.71, 3.02, 7.316], [4.628, 4.56, 13.31], [1.981, 4.35, 9.453], [0.182, 9.459, 6.394], [2.316, 7.725, 6.097], [6.136, 0.165, 8.064], [9.752, 8.157, 6.057], [8.655, 4.036, 7.621], [6.038, 0.501, 6.504], [2.278, 9.677, 11.348], [9.465, 2.635, 5.627], [2.208, 4.819, 10.964], [4.958, 1.707, 6.378], [1.26, 6.576, 5.678], [10.224, 6.617, 6.242], [3.804, 9.394, 10.823], [5.264, 2.93, 15.225], [6.508, 2.634, 11.622], [7.489, 8.775, 12.596], [5.891, 5.716, 7.346], [1.317, 1.88, 8.645], [0.708, 3.971, 7.149], [5.54, 1.141, 9.298], [5.089, 5.25, 11.916], [0.189, 0.71, 8.804], [9.818, 6.382, 7.814], [7.331, 5.073, 14.034], [0.458, 9.828, 7.97], [9.933, 0.17, 5.679], [5.807, 6.681, 12.141], [9.016, 1.282, 6.395], [2.024, 3.551, 11.936], [6.062, 6.858, 6.172], [0.074, 0.37, 10.365], [9.345, 1.273, 8.016], [4.539, 5.926, 8.237], [3.693, 7.985, 9.994], [2.402, 7.455, 7.707], [10.226, 9.524, 12.512], [9.585, 5.311, 5.504], [1.714, 2.582, 13.195], [3.702, 5.428, 11.086], [4.741, 8.423, 7.758], [4.861, 9.127, 12.05], [0.854, 10.393, 11.713], [5.104, 2.772, 8.86], [9.081, 8.396, 12.779], [5.697, 9.625, 5.681], [1.774, 3.389, 8.214], [1.046, 5.928, 11.185], [5.662, 4.224, 6.746], [5.716, 8.111, 14.403], [3.788, 7.325, 8.514], [6.124, 4.177, 11.218], [4.382, 4.462, 23.16], [7.882, 9.714, 23.178], [6.132, 1.797, 22.063], [7.882, 0.682, 21.785], [7.799, 2.009, 17.921], [1.461, 7.327, 15.109], [6.133, 8.42, 23.547], [4.383, 3.209, 21.575], [7.885, 8.463, 21.592], [6.057, 7.239, 19.868], [2.48, 8.063, 17.776], [6.13, 5.609, 23.592], [6.128, 0.363, 23.599], [2.158, 2.058, 16.771], [6.121, 2.022, 19.92], [2.741, 6.085, 17.962], [4.258, 8.656, 19.403], [6.32, 5.964, 18.17], [4.903, 7.557, 17.311], [4.382, 0.681, 21.778], [0.427, 3.464, 16.234], [0.649, 4.41, 19.732], [4.381, 9.716, 23.174], [0.881, 0.683, 21.778], [0.882, 4.463, 23.165], [7.863, 3.538, 19.416], [4.384, 8.461, 21.591], [6.169, 0.771, 18.271], [7.88, 4.461, 23.163], [2.768, 4.588, 19.451], [2.632, 0.366, 23.596], [8.888, 3.323, 15.307], [2.593, 9.731, 19.802], [6.106, 4.615, 19.777], [2.633, 7.052, 22.072], [9.628, 3.17, 23.538], [9.305, 4.76, 20.072], [9.408, 1.882, 19.9], [4.448, 3.49, 19.556], [1.048, 8.312, 19.237], [9.635, 8.422, 23.548], [7.823, 8.447, 19.4], [10.037, 1.467, 16.562], [10.38, 8.169, 17.176], [7.882, 5.937, 21.78], [9.631, 1.8, 22.067], [0.59, 0.03, 18.568], [9.633, 7.053, 22.073], [2.634, 5.61, 23.593], [0.877, 6.136, 18.672], [9.657, 7.802, 19.926], [2.187, 4.684, 16.463], [2.829, 1.99, 19.911], [2.633, 3.17, 23.53], [0.877, 3.21, 21.581], [9.633, 0.365, 23.599], [2.632, 1.799, 22.061], [7.881, 3.21, 21.578], [7.67, 4.666, 17.783], [9.632, 5.61, 23.593], [0.883, 5.934, 21.779], [4.542, 4.85, 17.617], [0.882, 8.46, 21.591], [3.715, 3.297, 16.437], [0.882, 9.716, 23.174], [6.132, 7.052, 22.071], [6.13, 3.168, 23.532], [2.604, 0.776, 18.413], [4.277, 10.198, 17.95], [8.438, 10.144, 18.325], [4.383, 5.935, 21.774], [2.632, 8.422, 23.545], [10.385, 7.222, 15.707], [6.14, 9.749, 19.54], [9.551, 1.08, 18.21], [6.653, 1.556, 10.429], [5.094, 8.898, 15.987], [6.266, 10.174, 16.361], [0.662, 3.156, 14.225], [4.554, 2.198, 17.916], [3.673, 9.578, 15.42], [7.599, 7.433, 17.772], [8.543, 3.957, 13.735], [10.142, 5.465, 15.98], [0.167, 3.231, 18.217], [2.842, 7.169, 19.968], [9.711, 4.851, 12.598], [9.26, 7.862, 14.312]]}, "structure_after_r2SCAN": {"cell_angstrom": [10.5, 10.5, 29.0], "elements": "Si O O O O O Si Si Si O O Si O O O O Si O Si O O Si Si O O O Si O O Si O O Si Si O Si O Si O O Si Si Si O O O O O Si O O O O O O O O O Si O O O Si O Si O Si O O O Si O Hf Hf Hf O O O O O O O O O O O O Hf Hf Hf O O Hf Hf Hf O Hf Hf O Hf Hf O O O O O Hf O O O Hf Hf O Hf O O O Hf O Hf O O O O O O O O Hf O O O O O O Hf Hf Hf O Hf O O O O Mo O Mo O Mo O O O O O Mo O O O O O", "tags": "1110001011101001010110000001010001111000110010010101001010110110100101012222112221122111111211222121212111221111211122122111122222122121222111221111111111111111", "positions_angstrom": [[9.811, 5.839, 11.303], [9.105, 5.181, 9.998], [4.286, 0.207, 9.936], [1.648, 9.165, 5.778], [3.771, 7.743, 5.401], [7.476, 1.032, 6.042], [4.488, 3.092, 13.802], [8.667, 5.42, 8.455], [5.879, 8.156, 12.68], [2.884, 2.646, 14.044], [5.221, 2.17, 12.699], [5.131, 8.196, 6.188], [1.271, 1.099, 12.582], [7.151, 5.95, 8.335], [3.136, 3.356, 7.344], [9.216, 7.322, 11.472], [9.757, 3.975, 6.432], [7.807, 2.779, 12.491], [4.71, 3.02, 7.316], [4.513, 4.638, 13.32], [1.93, 4.364, 9.443], [0.182, 9.459, 6.394], [2.316, 7.725, 6.097], [6.136, 0.165, 8.064], [9.752, 8.157, 6.057], [8.655, 4.036, 7.621], [6.038, 0.501, 6.504], [2.193, 9.626, 11.276], [9.465, 2.635, 5.627], [2.076, 4.854, 10.957], [4.958, 1.707, 6.378], [1.26, 6.576, 5.678], [10.224, 6.617, 6.242], [3.733, 9.396, 10.785], [4.936, 2.944, 15.316], [6.404, 2.658, 11.672], [7.38, 8.789, 12.522], [5.891, 5.716, 7.346], [1.317, 1.88, 8.645], [0.708, 3.971, 7.149], [5.501, 1.134, 9.306], [4.974, 5.263, 11.889], [0.189, 0.71, 8.804], [9.818, 6.382, 7.814], [7.147, 4.948, 14.083], [0.458, 9.828, 7.97], [9.933, 0.17, 5.679], [5.739, 6.681, 12.005], [9.016, 1.282, 6.395], [1.814, 3.584, 11.91], [6.062, 6.858, 6.172], [0.02, 0.381, 10.352], [9.345, 1.273, 8.016], [4.539, 5.926, 8.237], [3.675, 7.976, 9.983], [2.402, 7.455, 7.707], [10.137, 9.522, 12.469], [9.585, 5.311, 5.504], [1.49, 2.586, 13.128], [3.569, 5.444, 11.1], [4.741, 8.423, 7.758], [4.78, 9.152, 12.015], [0.793, 10.361, 11.681], [5.104, 2.772, 8.86], [8.969, 8.399, 12.643], [5.697, 9.625, 5.681], [1.774, 3.389, 8.214], [0.929, 5.965, 11.172], [5.662, 4.224, 6.746], [5.56, 7.958, 14.279], [3.788, 7.325, 8.514], [5.961, 4.162, 11.192], [3.787, 4.046, 23.046], [7.287, 9.299, 23.064], [5.537, 1.382, 21.949], [7.287, 0.267, 21.672], [7.249, 1.534, 17.829], [1.196, 6.822, 15.157], [5.539, 8.004, 23.433], [3.788, 2.793, 21.461], [7.291, 8.048, 21.478], [5.445, 6.842, 19.73], [1.985, 7.674, 17.733], [5.535, 5.194, 23.478], [5.534, -0.052, 23.485], [1.63, 1.62, 16.555], [5.524, 1.648, 19.809], [2.112, 5.68, 17.882], [3.666, 8.271, 19.295], [5.751, 5.558, 18.026], [4.453, 7.224, 17.03], [3.787, 0.266, 21.664], [-0.062, 2.902, 16.148], [0.06, 3.987, 19.639], [3.786, 9.3, 23.061], [0.287, 0.267, 21.664], [0.287, 4.048, 23.051], [7.275, 3.12, 19.301], [3.789, 8.046, 21.477], [5.511, 0.414, 18.166], [7.286, 4.046, 23.049], [2.174, 4.206, 19.394], [2.037, -0.05, 23.482], [8.487, 2.884, 15.244], [2.037, 9.358, 19.732], [5.537, 4.227, 19.655], [2.039, 6.636, 21.958], [9.034, 2.754, 23.424], [8.717, 4.326, 19.959], [8.877, 1.433, 19.793], [3.857, 3.124, 19.463], [0.468, 7.941, 19.167], [9.04, 8.007, 23.434], [7.234, 8.029, 19.293], [9.527, 0.957, 16.458], [9.885, 7.651, 17.003], [7.288, 5.522, 21.666], [9.036, 1.385, 21.953], [0.045, -0.446, 18.457], [9.038, 6.637, 21.959], [2.039, 5.195, 23.479], [0.268, 5.722, 18.573], [9.079, 7.402, 19.811], [1.582, 4.236, 16.421], [2.234, 1.597, 19.773], [2.038, 2.755, 23.416], [0.282, 2.794, 21.467], [9.038, -0.05, 23.486], [2.037, 1.383, 21.947], [7.286, 2.794, 21.464], [7.076, 4.22, 17.659], [9.037, 5.195, 23.479], [0.289, 5.519, 21.665], [3.92, 4.525, 17.545], [0.287, 8.045, 21.477], [3.178, 2.961, 16.313], [0.287, 9.301, 23.06], [5.538, 6.637, 21.957], [5.536, 2.752, 23.418], [1.994, 0.363, 18.299], [3.674, 9.822, 17.833], [7.987, 9.642, 18.226], [3.788, 5.519, 21.66], [2.037, 8.007, 23.431], [10.038, 6.826, 15.488], [5.568, 9.363, 19.384], [8.964, 0.63, 18.106], [6.532, 1.532, 10.51], [4.707, 8.582, 15.816], [5.777, 9.92, 16.304], [0.277, 2.979, 14.072], [3.964, 1.849, 17.794], [3.272, 9.19, 15.196], [7.053, 7.012, 17.671], [8.461, 3.938, 13.84], [9.589, 5.052, 15.496], [-0.377, 2.803, 18.108], [2.243, 6.776, 19.875], [9.527, 4.966, 12.627], [9.149, 7.754, 14.128]]}, "run_times": ["melt and quench of 2 cells with the learned potential PET-MAD, 64 runs (160 atoms): 2,015 to 5,347 s each on 4 vCPUs (AMD EPYC, Intel Xeon).", "r²SCAN relaxation, 128 runs (160 atoms): 120 to 696 s each on 16 vCPUs (AMD EPYC, Intel Xeon).", "HSE06 single point, 4 runs (160 atoms): 704 to 788 s each on 16 vCPUs (AMD EPYC, Intel Xeon)."]}